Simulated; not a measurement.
{"formula": "Yb2CuGe4O12", "space_group": "P-1", "property": "relaxed structure and formation energy", "method": {"name": "r²SCAN", "program": "our DFT code", "known_error": "On oxides and halides in our tests, it missed measured formation enthalpies by 0.07 eV per atom and volumes by 1% on average."}, "notes": ["DFT took every step of the relaxation. No distortion of lower symmetry was looked for, except any that an order of spins or orbitals brings, so the crystal may be unstable against one.", "The values with spin–orbit coupling rest on a further run, with no atom moved and the spins started along c. All the others leave it out. In our tests on six compounds, our DFT code and VASP differed by 0.01 eV per atom on average in the coupling's effect on the formation energy.", "The hull is built from a list of measured and predicted phases of these elements, in the same method. Most of those were relaxed by a learned potential and then loosely by DFT, which in a few left the potential's cell as it was.", "In our tests the cohesive energies of 22 transition metals missed by 0.4 eV per atom on average, and a compound carries its elements' errors in proportion.", "A label such as Ge1 counts that element's sites, in the structure's order.", "The formation energy is relative to fcc Yb, fcc Cu, diamond Ge and O₂ molecules.", "Our list of phases has no other structure of this formula, so none was compared.", "r²SCAN binds trivalent Yb too weakly, by about 0.6 eV for each Yb atom beyond its usual error, and divalent YbCl₂ by 0.4, in our tests against measurement. It also puts Yb's filled 4f levels too high, which narrows the gap of a compound of divalent Yb or closes it. r²SCAN binds monovalent Cu in oxides too weakly against divalent Cu and the metal, by about 0.1 eV for each Cu atom in our test against measurement. So it makes Cu₂O unstable against CuO and Cu, though the real one is stable.", "Beside the open 4f shell of trivalent Ce, Eu or Yb, the gap in r²SCAN usually opens at the 4f levels, and was 4 to 8 times too narrow in our tests on five oxides.", "r²SCAN can choose the wrong magnetic order, or give one to a crystal that really has none."], "caution": "Some of these results are doubtful; see the notes after them.", "values": {"formation_energy_eV_per_atom": -2.157, "energy_above_hull_meV_per_atom": 46, "cohesive_energy_eV_per_atom": 5.19, "band_gap_eV": 0.64, "gap_is_direct": false, "least_direct_gap_eV": 0.66, "density_g_per_cm3": 6.04, "volume_Å3_per_atom": 12.91, "magnetic_order": "ferrimagnetic", "kind_of_order_is_decided_in_this_method": false, "net_moment_μB_per_formula_unit": 1.0, "formation_energy_with_spin_orbit_eV_per_atom": -2.169, "band_gap_with_spin_orbit_eV": 0.69, "dimensions_of_bonding": 3, "is_polar": false, "nearest_neighbours_Å": {"Ge–O": 1.73, "Cu–O": 1.95, "Yb–O": 2.21}, "neighbours": {"Yb": "7 O at 2.21 to 2.51 Å", "Cu": "6 O (2 at 1.95, 2 at 1.96 and 2 at 2.77 Å) [CuO₄ square, angles 84 to 96°]", "Ge1 and Ge2": "4 O at 1.73 to 1.80 Å [GeO₄ tetrahedron, angles 91 to 118°]", "O1 and O3": "1 Ge at 1.73 to 1.74 Å, 1 Cu at 1.95 to 1.96 Å (Ge–O–Cu 132 to 137°) and 1 Yb at 2.21 to 2.29 Å", "O2 and O5": "1 Ge at 1.73 to 1.74 Å and 2 Yb at 2.24 to 2.33 Å", "O4": "2 Ge at 1.76 and 1.77 Å (124° apart) and 1 Cu at 2.77 Å", "O6": "2 Ge at 1.77 and 1.80 Å (140° apart) and 1 Yb at 2.51 Å"}, "shortest_distances_of_other_pairs_Å": {"Ge–Ge": 3.11, "Yb–Ge": 3.23, "Yb–Cu": 3.25, "Cu–Ge": 3.37, "Yb–Yb": 3.56}, "lowest_mixture_of_other_formulas": [{"formula": "Yb2Ge2O7", "space_group": "Fd-3m", "share_of_atoms": 0.579, "formation_energy_eV_per_atom": -2.673, "structure_is_from": "the Materials Project"}, {"formula": "GeO2", "space_group": "P4_2/mnm", "share_of_atoms": 0.316, "formation_energy_eV_per_atom": -1.818, "structure_is_from": "the Materials Project"}, {"formula": "CuO", "space_group": "C2/c", "share_of_atoms": 0.105, "formation_energy_eV_per_atom": -0.771, "structure_is_from": "the Materials Project"}], "energy_above_that_mixture_meV_per_atom": 46}, "structure": {"cell": {"a": 4.934, "b": 7.105, "c": 7.798, "alpha": 66.87, "beta": 87.61, "gamma": 77.63}, "sites": [["Yb", "2i", 0.0458, 0.7695, 0.4528], ["Cu", "1a", 0, 0, 0], ["Ge", "2i", 0.4206, 0.382, 0.7904], ["Ge", "2i", 0.4616, 0.1639, 0.2235], ["O", "2i", 0.2505, 0.0142, 0.7973], ["O", "2i", 0.2234, 0.4241, 0.5955], ["O", "2i", 0.2494, 0.7709, 0.1949], ["O", "2i", 0.2681, 0.3016, 0.008], ["O", "2i", 0.2258, 0.0661, 0.3891], ["O", "2i", 0.4024, 0.6587, 0.7141]], "relaxed_in": "r²SCAN", "before_relaxation": {"source": "a calculated one from the Materials Project", "space_group": "P-1", "cell": {"a": 4.875, "b": 7.361, "c": 7.998, "alpha": 66.33, "beta": 86.95, "gamma": 76.12}, "sites": [["Yb", "2i", 0.0638, 0.7604, 0.4561], ["Cu", "1a", 0, 0, 0], ["Ge", "2i", 0.4116, 0.3789, 0.8013], ["Ge", "2i", 0.4696, 0.1735, 0.2219], ["O", "2i", 0.2243, 0.0003, 0.804], ["O", "2i", 0.2343, 0.4071, 0.6085], ["O", "2i", 0.2426, 0.7775, 0.1785], ["O", "2i", 0.2508, 0.2961, 0.0162], ["O", "2i", 0.2594, 0.0558, 0.3983], ["O", "2i", 0.3988, 0.6479, 0.7273]]}}, "notes_on_the_results": {"notes": ["A run with spin–orbit coupling can settle in several states, so it was started both afresh and from the saved density of a run without the coupling. The start from the density gives the values with the coupling, since it ended 19 meV per Yb atom below the fresh start, which had a gap of 0.61 eV. These starts can't rule out a still lower state. Each run that read the density was on our DFT code, and its time includes a repeat of the run that saved it.", "Through its 7 O, Yb shares edges with 2 Yb, 1 Cu and 1 Ge, and corners with 6 Ge. Through its 6 O, Cu shares edges with 2 Yb, and corners with 8 Ge. Through its 4 O, Ge1 shares an edge with 1 Yb, and corners with 2 Yb, 2 Cu and 2 Ge (Ge–O–Ge 124 to 140°). Through its 4 O, Ge2 shares corners with 4 Yb, 2 Cu and 2 Ge (Ge–O–Ge 124 to 140°).", "The relaxed crystal is itself among the listed phases, one from the Materials Project, and the Materials Project or the COD lists a sample in its space group.", "The magnetic order is undecided, since the lowest states are too close to rank with confidence.", "The band gap is indirect, from the zone-boundary point k = (0.5, 0, −0.5) to the zone-boundary point k = (0.5, 0.5, 0.5). Both edges of the gap belong to the minority spin. The least direct gap within one spin lies at a point near k = (0.42, 0.64, 0.29). Here k is in the reciprocal axes of the conventional cell."]}, "run_times": {"relaxation_and_ground_state": ["The learned potential PET-MAD, first guess at the structure, which DFT may not use (19 atoms): 17 s on 4 vCPUs (AMD EPYC).", "Our DFT code, r²SCAN single point, 53 runs: from 14 s (19 atoms, 80 k-points, light settings) to 11 min (19 atoms, 160 k-points, spin-polarised) on 16 vCPUs (AMD EPYC), summing to 2.1 h.", "Our DFT code, r²SCAN single point (38 atoms, 80 k-points, spin-polarised): 13 min on 32 vCPUs (AMD EPYC).", "Our DFT code, r²SCAN relaxation, 5 runs (19 atoms, spin-polarised): from 2.8 min (80 k-points, 3 steps) to 22 min (160 k-points, 11 steps) on 16 vCPUs (AMD EPYC), summing to 62 min.", "Our DFT code, r²SCAN relaxation, with its SCF unconverged (19 atoms, 72 k-points, spin-polarised): 1.9 min on 16 vCPUs (AMD EPYC).", "Our DFT code, r²SCAN single point, with its SCF unconverged (38 atoms, 80 k-points, spin-polarised): 8.9 min on 16 vCPUs (AMD EPYC).", "Our DFT code, r²SCAN single point with band energies, 3 runs (19 atoms, spin-polarised): from 2.1 min (48 k-points, bands at 19 k-points) to 4.2 min (160 k-points, bands at 288 k-points) on 16 vCPUs (AMD EPYC), summing to 10 min.", "Our DFT code, r²SCAN+SOC single point with band energies (19 atoms, 48 k-points, bands at 19 k-points): 14 min on 16 vCPUs (AMD EPYC).", "Our DFT code, r²SCAN+SOC single point with band energies (19 atoms, 48 k-points, bands at 19 k-points): 29 min on 4 vCPUs (Intel Xeon).", "Together these used 68 vCPU-hours."]}}